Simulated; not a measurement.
{"formula": "Mg2ZnO3", "space_group": "Cc", "property": "refractive index and optical absorption", "method": {"name": "r²SCAN by independent particles, moved to HSE06's gap, without excitons, local fields, phonons or spin–orbit coupling", "program": "dft", "known_error": "In our tests on 54 crystals with direct gaps over 1.2 eV, it missed the refractive index measured below the gap by 3% on average, while Abbe numbers were about a quarter too high, and absorption near the edge was often only half the measured."}, "notes": ["The remaining notes are on the crystal's structure and ground state.", "The gap in r²SCAN is typically 20 to 30% too narrow, by our tests."], "caution": "The crystal's structure or ground state is in some doubt; see the notes after the results.", "structure": {"cell": {"a": 5.581, "b": 9.655, "c": 5.591, "beta": 109.63}, "sites": [["Mg", "4a", 0, 0.0829, 0], ["Mg", "4a", 0.0025, 0.251, 0.5004], ["Zn", "4a", 0.0031, 0.416, 0.0025], ["O", "4a", 0.3751, 0.0837, 0.1251], ["O", "4a", 0.3763, 0.2515, 0.6271], ["O", "4a", 0.3798, 0.4159, 0.1264]], "relaxed_in": "r²SCAN", "starting_structure": "a calculated one from the Alexandria database"}, "values": {"refractive_index_at_long_wavelengths": 1.73, "electronic_permittivity": 2.99, "refractive_index_at_589_nm": 1.76, "birefringence_at_long_wavelengths": 0.002, "birefringence_at_589_nm": 0.003, "abbe_number": 33, "onset_of_direct_absorption_at_1_per_μm_eV": 4.2, "onset_above_band_gap_eV": 0.05, "onset_of_direct_absorption_at_10_per_μm_eV": 4.83, "direct_absorption_at_589_nm_per_μm": 0, "efficiency_of_an_ideal_solar_cell_0.5_μm_thick_by_direct_absorption_percent": 0.0}, "ground_state": {"method": "r²SCAN", "program": "dft", "energy_above_hull_meV_per_atom": 94, "magnetic_order": "none"}, "notes_on_the_results": {"notes": ["Every transition is moved up by 1.13 eV, which makes the least direct gap 4.16 eV, as in HSE06. That is also its band gap, to within 0.02 eV.", "The transition across r²SCAN's least direct gap, at Γ, is allowed: its Kane energy 2|p|²/m is 1.92 eV, as a mean over polarisations. Another strong transition lies only 0.08 eV higher, and isn't counted.", "Some polarisation reaches 1 per μm at 4.16 eV, and at 4.24 eV all of them do, a spread of 0.08 eV. The first polarisation lies at 9° from c and the last along b, 90° apart.", "Up to 11 eV, the mean ε₂, smoothed, has peaks of 1.3 at 7.1 eV and 3.5 at 9.6 eV.", "The onsets share the error of HSE06's gap. In our tests on crystals other than halides to which it gave 4 to 6 eV, HSE06 missed 14 measured band gaps by 0.4 eV on average, nearly always too narrow, and 28 edges of absorption by as much, either way.", "The remaining notes are on the crystal's structure and ground state.", "Another structure of this formula, one from the Materials Project in space group P-3m1, lies 60 meV per atom below the crystal."]}, "run_times": {"this_property": ["HSE06 single point with band energies (12 atoms, 36 k-points, bands at 3 k-points): 20 s on 16 vCPUs (AMD EPYC).", "r²SCAN single point with independent-particle optics, 2 runs (12 atoms, 5×5×5 k-mesh): 21 s (1 k-point for the optics, 19 empty bands) and 4.6 min (33 empty bands) on 4 vCPUs (AMD EPYC).", "Together these used 25 vCPU-minutes."]}}